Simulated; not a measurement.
{"formula": "WMo2Se2S4", "space_group": "P3m1", "property": "spin–orbit splittings at the band edges", "method": {"name": "r²SCAN with spin–orbit coupling", "program": "dft", "known_error": "In our tests on 11 semiconductors with no atom heavier than tellurium, r²SCAN's split-off energies were typically 5% under the measured ones (in Carrier and Wei, arXiv:cond-mat/0403409), while its gaps are usually too narrow, and its spin splittings have had only one test against measurement (Sakano et al., arXiv:1205.3005)."}, "notes": ["The bands, and so the gap, were made self-consistent with spin–orbit coupling, with no atom moved."], "caution": "The crystal's structure or ground state is in some doubt; see the notes after the results.", "structure": {"cell": {"a": 3.212, "c": 19.619}, "sites": [["W", "1a", 0, 0, 0], ["Mo", "1a", 0, 0, 0.3461], ["Mo", "1b", "1/3", "2/3", 0.6725], ["Se", "1a", 0, 0, 0.5864], ["Se", "1a", 0, 0, 0.7587], ["S", "1b", "1/3", "2/3", 0.0789], ["S", "1b", "1/3", "2/3", 0.2674], ["S", "1b", "1/3", "2/3", 0.4248], ["S", "1b", "1/3", "2/3", 0.921]], "relaxed_in": "r²SCAN+rVV10", "starting_structure": "a calculated one from the Alexandria database"}, "values": {"r²SCAN_gap_without_the_coupling_eV": 0.81, "r²SCAN_gap_with_the_coupling_eV": 0.79, "valence_top_at": "A", "conduction_bottom_at": "H", "valence_spin_splitting_meV": 0, "valence_spin_splitting_coefficient_α_eV_Å": "under 0.05", "conduction_spin_splitting_meV": 3}, "ground_state": {"method": "r²SCAN+rVV10", "program": "dft", "energy_above_hull_meV_per_atom": 20, "magnetic_order": "none"}, "notes_on_the_results": {"notes": ["Without the coupling, neither edge is a threefold level that lies clear of the other bands, so no split-off energy is given.", "Spins at the valence edge: the band's two branches lie within 1 meV of each other. Near A they have no splitting that is linear in k, or one with a coefficient under 0.05 eV Å. The fit gives about 0.032, which is too small to be resolved here.", "Spins at the conduction edge: the band's two branches lie 3.1 meV apart. The edge is a valley away from the k-points at which time reversal makes them meet, so it has no linear coefficient.", "The remaining notes are on the crystal's structure and ground state.", "At its size, the gap in r²SCAN+rVV10 is typically 20 to 40% too narrow, by our tests, and can be under half the real one."]}, "run_times": {"this_property": ["r²SCAN single point, 2 runs (9 atoms): 10 s (98 k-points) and 17 s (288 k-points) on 4 vCPUs (AMD EPYC).", "r²SCAN single point with band energies (9 atoms, 200 k-points, bands at 122 k-points): 13 s on 16 vCPUs (AMD EPYC).", "r²SCAN single point with band energies, 2 runs (9 atoms, 200 k-points): 15 s (bands at 9 k-points) and 26 s (bands at 50 k-points) on 4 vCPUs (AMD EPYC).", "r²SCAN+SOC single point with band energies (9 atoms, 144 k-points, with a search for the band edges over many further k-points): 31 s on 16 vCPUs (AMD EPYC).", "Together these used 16 vCPU-minutes."]}}